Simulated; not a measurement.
{"formula": "Sr2Ca2Cu3GaO9", "space_group": "Ima2", "property": "altermagnetism and spin splitting", "method": {"name": "r²SCAN", "program": "The DFT code and BoltzTraP2 26.3.1", "known_error": "Its classing of a given order agreed with a second analysis for all 137 antiferromagnets in our tests, and r²SCAN overstated the largest splitting by 40% in the one metal that we set against photoemission (Yang et al., arXiv:2405.12575)."}, "notes": ["These values belong to the calculated collinear order, which may well not be the real one, and another order would have others.", "The remaining notes are on the crystal's structure and ground state.", "Without a U, r²SCAN can turn an insulating oxide or halide with moments into a metal.", "r²SCAN can give a metal moments that are too large, or that the real one lacks, and can choose the wrong order."], "caution": "The crystal's structure or ground state is in some doubt; see the notes after the results.", "structure": {"cell": {"a": 29.497, "b": 5.39, "c": 5.332}, "sites": [["Sr", "8c", 0.172, 0.0117, 0], ["Ca", "8c", 0.0556, 0.5011, 0.4988], ["Cu", "4a", 0, 0, 0.4989], ["Cu", "8c", 0.1117, 0.5001, 0.9982], ["Ga", "4b", 0.25, 0.5707, 0.0448], ["O", "4b", 0.25, 0.6112, 0.3973], ["O", "8c", 0.0005, 0.75, 0.2489], ["O", "8c", 0.105, 0.2487, 0.7493], ["O", "8c", 0.1072, 0.75, 0.7481], ["O", "8c", 0.192, 0.0362, 0.4802]], "relaxed_in": "r²SCAN", "starting_structure": "a calculated one from the Materials Project"}, "values": {"is_altermagnet": true, "largest_spin_moment_within_a_sphere_μB": 0.24, "wave_type": "d", "mean_splitting_in_the_top_1_eV_of_filled_states_eV": 0.002, "mean_splitting_in_the_bottom_1_eV_of_empty_states_eV": 0.0, "largest_splitting_in_those_filled_states_eV": 0.023, "largest_spin_polarisation_of_a_current_percent": null, "is_clearly_below_other_sorts_of_order": false, "best_other_order_less_best_altermagnet_meV_per_magnetic_atom": null}, "ground_state": {"method": "r²SCAN", "program": "dft", "energy_above_hull_meV_per_atom": 15, "magnetic_order": "antiferromagnetic", "kind_of_order_is_decided_in_this_method": false}, "notes_on_the_results": {"notes": ["In the calculated order, spins are opposed in all of the Cu1–Cu2 pairs at 3.29 Å and in all of the Cu1–Cu1 pairs at 3.79 Å. An element's sites are numbered as they come in the structure. The real crystal's pattern can be another.", "It is an altermagnet, of d-wave type. No translation or inversion takes one spin's atoms to the other's, but a mirror does. So the two spins' bands are split, with a sign that changes across two surfaces through Γ. Of the orders that were searched, the best that isn't an altermagnet came out no higher than it. That compares the best order of each sort on the structure and k-points of the search's rougher runs, and so leaves out what each gains by relaxing. An order that alternates from cell to cell is no altermagnet. For each of the 4 distinct ways to double the cell, the one that is most like this order was also run, with no atom moved from this order's own relaxed structure. The lowest of those, which alternates across the (100) planes, lies within 4 meV per Cu of it, which is too close to rank.", "The splittings leave out spin–orbit coupling, and are between each band and the same band of the other spin at its k-point. A mean splitting is over a mesh of 251 k-points that is skewed to keep off the planes where symmetry allows no splitting. The largest splitting found in the top 1 eV of the filled states is 0.023 eV, between −0.68 and −0.66 eV from the Fermi level, at a point near k = (0.48, 0.35, 0.4). Bands are paired in order of energy, which understates a splitting where they cross. By BoltzTraP2, at 300 K and with one relaxation time for both spins, a current is polarised by 0% at most, which is less than the k-mesh resolves. Here k is in the reciprocal axes of the conventional cell.", "The remaining notes are on the crystal's structure and ground state.", "The magnetic order is undecided, since the lowest states are too close to rank with confidence."]}, "run_times": {"this_property": ["r²SCAN single point with band energies (34 atoms, 200 k-points, bands at 125 k-points, spin-polarised): 4.4 min on 16 vCPUs (AMD EPYC).", "BoltzTraP2, band interpolation and Boltzmann transport for one spin (34 atoms, 8 bands, 153 irreducible k-points): 3 s on 16 vCPUs (AMD EPYC).", "r²SCAN single point, 6 runs (spin-polarised): from 2.1 min (34 atoms, 200 k-points) to 8.3 min (68 atoms, 100 k-points) on 16 vCPUs (AMD EPYC), summing to 26 min.", "Together these used 8.1 vCPU-hours."]}}